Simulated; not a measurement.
{"formula": "Pr2SiO4(CN2)", "space_group": "P-1", "property": "elastic stiffness", "method": {"name": "r²SCAN, from the stresses under strains of about 1% with the atoms relaxed, at 0 K", "program": "our DFT code", "known_error": "In our tests of r²SCAN on semiconductors and insulators without moments, the bulk modulus was typically 6% from the measured one (167 crystals), and the shear modulus 4%, mostly too high (57)."}, "notes": ["The constants are the independent ones, in Voigt's notation, with x along a and y in the plane of a and b.", "The first three moduli are a polycrystal's, as Hill's means of Reuss's and Voigt's bounds, and they give the sound speeds and the Debye temperature. The hydrostatic bulk modulus is a single crystal's, in the limit of zero pressure. The minimum conductivity is Cahill's estimate of what vibrations alone would carry in the same solid fully disordered, at high temperature, and isn't the crystal's.", "An elastically stable crystal can still have unstable vibrations.", "With 4f held in the core, any softening from those electrons' order or their response to a strain is left out. In our tests on 19 such crystals of trivalent lanthanides, eight of them elements, the bulk modulus was typically 4% from the measured one.", "The remaining notes are on the crystal's structure and ground state.", "Pr is calculated as trivalent, with its 4f electrons held in the core, so their moment and levels are left out. Its PAW file is pslibrary's, regenerated with an added f projector that was set by agreement with VASP.", "Pr's filled 4f level can really lie above the anions' bands, and narrow the gap greatly.", "The gap in r²SCAN is usually too narrow, unless a real 4f level lies inside it."], "structure": {"cell": {"a": 6.485, "b": 6.746, "c": 6.784, "alpha": 86.23, "beta": 72.9, "gamma": 74.18}, "sites": [["Pr", "2i", 0.0455, 0.1786, 0.2149], ["Pr", "2i", 0.4362, 0.2637, 0.6696], ["Si", "2i", 0.457, 0.7988, 0.8126], ["C", "2i", 0.0637, 0.6786, 0.3052], ["O", "2i", 0.2252, 0.9836, 0.8852], ["O", "2i", 0.3632, 0.1111, 0.372], ["O", "2i", 0.3866, 0.6333, 0.697], ["O", "2i", 0.4116, 0.2728, 0.0182], ["N", "2i", 0.0217, 0.4334, 0.76], ["N", "2i", 0.1407, 0.7979, 0.3735]], "relaxed_in": "r²SCAN", "starting_structure": "a calculated one from the Materials Project"}, "values": {"bulk_modulus_GPa": 101, "shear_modulus_GPa": 47.4, "young_modulus_GPa": 123, "poisson_ratio": 0.3, "elastically_stable": true, "elastic_constants_GPa": {"C11": 232, "C12": 74.0, "C13": 63.9, "C22": 203, "C23": 58.0, "C33": 197, "C44": 25.7, "C55": 45.5, "C66": 55.0, "C14": 20.3, "C15": 10.4, "C16": 14.4, "C24": 27.1, "C25": 14.6, "C26": 19.6, "C34": 24.4, "C35": 14.9, "C36": -10.6, "C45": 3.6, "C46": 5.5, "C56": 9.6}, "density_g_per_cm3": 5.04, "hydrostatic_bulk_modulus_GPa": 87.4, "bulk_modulus_bounds_GPa": [87.4, 114], "shear_modulus_bounds_GPa": [40.5, 54.4], "universal_anisotropy_index": 2.0, "bulk_over_shear_modulus": 2.12, "young_moduli_along_x_y_z_GPa": [191, 155, 152], "linear_compressibilities_along_x_y_z_per_TPa": [2.77, 4.23, 4.44], "longitudinal_sound_speed_km_per_s": 5.7, "transverse_sound_speed_km_per_s": 3.07, "mean_sound_speed_km_per_s": 3.43, "debye_temperature_K": 427, "minimum_lattice_thermal_conductivity_W_per_m_K": 1.2}, "ground_state": {"method": "r²SCAN", "program": "our DFT code", "energy_above_hull_meV_per_atom": 0, "magnetic_order_without_4f_moments": "none"}, "run_times": {"this_property": ["Our DFT code, r²SCAN relaxation in a fixed cell for the elastic constants, 13 runs (20 atoms, 80 k-points): from 15 s (3 steps) to 31 s (6 steps) on 16 vCPUs (AMD EPYC), summing to 5.5 min."]}}